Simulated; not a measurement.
{"formula": "Ca2ZrMoO6", "space_group": "P-1", "property": "a calculation that gave no result", "of": {"calculation": "magnetocrystalline anisotropy", "settings": {"functional": "r2SCAN", "self-consistent": false}}, "method": {"name": "magnetocrystalline anisotropy, for the crystal as relaxed in r²SCAN+U (U = 2.7 eV on Mo)", "program": "dft"}, "notes": ["The remaining notes are on the crystal's structure and ground state.", "The gap in r²SCAN+U may be too narrow, but a U on Mo or W can also open a gap in a crystal that is really a metal.", "r²SCAN+U can choose the wrong magnetic order, or give one to a crystal that really has none."], "structure": {"cell": {"a": 5.569, "b": 5.593, "c": 5.641, "alpha": 60.28, "beta": 60.63, "gamma": 89.71}, "sites": [["Ca", "2i", 0.2547, 0.7566, 0.5182], ["Zr", "1a", 0, 0, 0], ["Mo", "1e", 0.5, 0.5, 0], ["O", "2i", 0.1898, 0.3202, -0.0002], ["O", "2i", 0.2662, 0.7543, 0.0998], ["O", "2i", 0.3068, 0.191, 0.5028]], "relaxed_in": "r²SCAN+U (U = 2.7 eV on Mo)", "starting_structure": "a calculated one from the Alexandria database"}, "ground_state": {"method": "r²SCAN+U", "program": "dft", "energy_above_hull_meV_per_atom": 31, "magnetic_order": "antiferromagnetic"}, "notes_on_the_results": {"notes": ["The anisotropy is not settled, since r²SCAN loses the gap that the crystal has in its ground state; and since the spins' response to spin–orbit coupling could not be solved in second variation. The finest k-mesh has 168 points, with a smearing of 0.1 eV."]}, "run_times": {"this_calculation": ["r²SCAN single point with force-theorem magnetic anisotropy, stopped by an error (20 atoms, 32 k-points, spin-polarised): 42 s on 16 vCPUs (AMD EPYC).", "r²SCAN single point, 2 runs (20 atoms, spin-polarised): 24 s (32 k-points) and 68 s (168 k-points) on 16 vCPUs (AMD EPYC).", "pymatgen, Ewald sums of magnetic dipoles: 1 s on 4 vCPUs (AMD EPYC).", "Together these used 36 vCPU-minutes."]}}